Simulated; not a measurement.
{"formula": "NiCo3O8", "space_group": "C2/m", "property": "magnetic ordering temperature, exchange couplings and magnons", "method": {"name": "r²SCAN+U (U = 2.4 eV on Ni and 2.3 eV on Co) fit to collinear orders' energies, with a classical Monte Carlo", "program": "The DFT code and UppASD 6.0.2", "known_error": "On oxides and fluorides with a U it was mostly too low, and came within a quarter of the measured ordering temperature for 7 of 9 in our first test but only 1 of 11 in a second, where it gave 0.1 to 2 times the measured one, and it was far too high for a ferromagnetic iodide."}, "notes": ["The couplings are from the energies of collinear orders, with the relaxed crystal held. 26 runs were made, in cells of up to 48 atoms. The k-meshes have 20 to 50 points.", "The magnons are from linear spin-wave theory without anisotropy.", "The Curie–Weiss temperature is much rougher than an ordering temperature, and can have the wrong sign where couplings compete.", "A coupling's neighbours are the number of such pairs that an atom of its first site has, on average.", "With the same couplings, quantum spins S would have mean-field and Curie–Weiss temperatures (S + 1)/S times as large as these classical ones.", "With a U the couplings and magnons may still be too strong. Classical spins order too low, which can hide that in the temperature.", "An element's sites are numbered as they come in the structure.", "The remaining notes are on the crystal's structure and ground state.", "In our tests on oxides, the gap in r²SCAN with a U missed measured ones by 0.5 eV on average, and was about as often too wide as too narrow.", "r²SCAN+U can choose the wrong magnetic order, or give one to a crystal that really has none.", "With a U, an order of the d orbitals can distort a crystal far more than it really does."], "caution": "The crystal's structure or ground state is in some doubt; see the notes after the results.", "structure": {"cell": {"a": 9.715, "b": 5.495, "c": 5.506, "beta": 123.87}, "sites": [["Ni", "2a", 0, 0, 0], ["Co", "2c", 0, 0, 0.5], ["Co", "4e", 0.25, 0.25, 0], ["O", "4i", 0.2307, 0, 0.2088], ["O", "4i", 0.2339, 0, 0.7593], ["O", "8j", 0.0155, 0.2269, 0.7641]], "relaxed_in": "r²SCAN+U (U = 2.4 eV on Ni and 2.3 eV on Co)", "starting_structure": "a calculated one from the Materials Project"}, "values": {"neel_temperature_K": 38, "mean_field_temperature_K": 84, "curie_weiss_temperature_K": 14, "model_keeps_the_order": true, "magnon_bandwidth_meV": 96, "fastest_magnon_speed_km_per_s": 5.6, "slowest_magnon_speed_km_per_s": 2.5, "mean_spins_with_what_they_induce_μB": {"Co2": 1.0, "Co1": 1.0}, "chief_couplings": [{"pair": "Co2–Co2", "distance_Å": 2.75, "neighbours": 2, "spins": "parallel", "J_meV": 10.5}, {"pair": "Co2–Co2", "distance_Å": 4.91, "neighbours": 2, "spins": "parallel", "J_meV": -0.24}, {"pair": "Co2–Co2", "distance_Å": 5.5, "neighbours": 2, "spins": "parallel", "J_meV": -1.1}, {"pair": "Co2–Co2", "distance_Å": 5.5, "neighbours": 2, "spins": "opposed", "J_meV": -0.32}, {"pair": "Co2–Co2", "distance_Å": 5.58, "neighbours": 2, "spins": "opposed", "J_meV": -0.18}, {"pair": "Co2–Co2", "distance_Å": 5.63, "neighbours": 2, "spins": "parallel", "J_meV": 0.14}, {"pair": "Co2–Co1", "distance_Å": 2.81, "neighbours": 2, "spins": "opposed", "J_meV": -2.3}, {"pair": "Co2–Co1", "distance_Å": 4.78, "neighbours": 2, "spins": "parallel", "J_meV": -0.08}, {"pair": "Co1–Co1", "distance_Å": 5.5, "neighbours": 2, "spins": "opposed", "J_meV": -2.5}, {"pair": "Co1–Co1", "distance_Å": 5.5, "neighbours": 2, "spins": "parallel", "J_meV": -0.46}, {"pair": "Co1–Co1", "distance_Å": 5.58, "neighbours": 4, "spins": "opposed", "J_meV": 0.2}]}, "ground_state": {"method": "r²SCAN+U", "program": "dft", "energy_above_hull_meV_per_atom": 213, "magnetic_order": "antiferromagnetic"}, "notes_on_the_results": {"notes": ["They are fitted to E = −Σ J e·e over pairs of unit vectors, so a positive J favours parallel spins. There are 16 couplings, out to 5.6 Å, which take in those of longer bonds. Of the couplings, 5 are too small to tell from none, and taken as none. The fit misses the energies by 0.10 meV per spin, where those energies span 19 meV per spin.", "All of one atom's couplings add up to: Co2 +24.0, Co1 +12.3 meV. In such a sum each counts as positive where it favours this order. In the model, parallel spins lie 8.2 meV per spin above this order, with the structure held.", "In the model this order is stable against every small turn, so no spiral, canting or other order lies lower.", "The remaining notes are on the crystal's structure and ground state.", "The crystal's relaxation began in space group R-3m with 12 atoms in the primitive cell, and didn't keep that symmetry.", "Another structure of this formula, one from the Materials Project in space group R-3m, lies 37 meV per atom below the crystal."]}, "run_times": {"this_property": ["r²SCAN+U single point, 26 runs (spin-polarised): from 13 s (24 atoms, 50 k-points) to 4.1 min (48 atoms, 24 k-points) on 16 vCPUs, summing to 26 min.", "UppASD, classical Heisenberg Monte Carlo temperature scan with the model's ground state and spin waves (6 spins and 48 couplings per cell, supercells of some thousands of spins): 26 s on 16 vCPUs (AMD EPYC).", "Together these used 7.2 vCPU-hours."]}}